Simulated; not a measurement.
{"formula": "BaSr2GeI8", "space_group": "P2/m", "property": "relaxed structure and formation energy", "method": {"name": "r²SCAN+rVV10", "program": "our DFT code"}, "notes": ["A learned potential took the relaxation's first steps, and DFT finished it. No distortion of lower symmetry was looked for, except any that an order of spins or orbitals brings, so the crystal may be unstable against one.", "The values with spin–orbit coupling rest on a further run, with no atom moved. All the others leave it out. In our tests on six compounds, our DFT code and VASP differed by 0.01 eV per atom on average in the coupling's effect on the formation energy.", "The hull is built from a list of measured and predicted phases of these elements, in the same method. Most of those were relaxed by a learned potential and then loosely by DFT, which in a few left the potential's cell as it was.", "A label such as I1 counts that element's sites, in the structure's order.", "Our list of phases has no other structure of this formula, so none was compared.", "The gap of a halide in r²SCAN+rVV10 is typically 25 to 35% too narrow, by our tests.", "With spin–orbit coupling a gap in r²SCAN+rVV10 is usually too narrow, so it needn't be nearer the real one than the gap without."], "structure": {"cell": {"a": 7.268, "b": 9.667, "c": 7.657, "beta": 90.18}, "sites": [["Ba", "1a", 0, 0, 0], ["Sr", "2l", 0.5, 0.2624, 0.5], ["Ge", "1b", 0, 0.5, 0], ["I", "2m", 0.2545, 0, 0.6311], ["I", "2n", 0.2312, 0.5, 0.6673], ["I", "4o", 0.2469, 0.2787, 0.1454]], "relaxed_in": "r²SCAN+rVV10", "before_relaxation": {"source": "a calculated one from the Alexandria database", "space_group": "P2/m", "cell": {"a": 7.442, "b": 9.861, "c": 7.753, "beta": 90.06}, "sites": [["Ba", "1a", 0, 0, 0], ["Sr", "2l", 0.5, 0.2626, 0.5], ["Ge", "1b", 0, 0.5, 0], ["I", "2m", 0.2647, 0, 0.6372], ["I", "2n", 0.2416, 0.5, 0.6732], ["I", "4o", 0.2363, 0.2789, 0.152]]}}, "values": {"formation_energy_eV_per_atom": -1.498, "energy_above_hull_meV_per_atom": 75, "cohesive_energy_eV_per_atom": 3.32, "band_gap_eV": 2.86, "gap_is_direct": true, "least_direct_gap_eV": 2.86, "density_g_per_cm3": 4.32, "volume_Å3_per_atom": 44.83, "magnetic_order": "none", "formation_energy_with_spin_orbit_eV_per_atom": -1.482, "band_gap_with_spin_orbit_eV": 2.74, "least_direct_gap_with_spin_orbit_eV": 2.74, "dimensions_of_bonding": 3, "is_polar": false, "nearest_neighbours_Å": {"Ge–I": 3.0, "Sr–I": 3.26, "Ba–I": 3.38}, "neighbours": {"Ba": "6 I (2 at 3.38 and 4 at 3.42 Å) [BaI₆ octahedron, angles 76 to 104°]", "Sr": "6 I (2 at 3.26 and 4 at 3.28 Å) [SrI₆ octahedron, angles 78 to 96°]", "Ge": "6 I (4 at 3.00 and 2 at 3.06 Å) [GeI₆ octahedron]", "I1": "2 Sr at 3.26 Å and 1 Ba at 3.38 Å", "I2": "1 Ge at 3.06 Å and 2 Sr at 3.28 Å", "I3": "1 Ge at 3.00 Å, 1 Sr at 3.28 Å and 1 Ba at 3.42 Å"}, "lowest_mixture_of_other_formulas": [{"formula": "SrI2", "space_group": "Pnma", "share_of_atoms": 0.375, "formation_energy_eV_per_atom": -1.944, "structure_is_from": "the Materials Project"}, {"formula": "Ba2SrI6", "space_group": "P-62m", "share_of_atoms": 0.375, "formation_energy_eV_per_atom": -2.047, "structure_is_from": "the Materials Project"}, {"formula": "GeI2", "space_group": "R-3m", "share_of_atoms": 0.25, "formation_energy_eV_per_atom": -0.307, "structure_is_from": "the Materials Project"}], "energy_above_that_mixture_meV_per_atom": 75}, "notes_on_the_results": {"notes": ["Through its 6 I, Ba shares edges with 2 Ge, and corners with 8 Sr. Through its 6 I, Sr shares edges with 2 Sr, and corners with 4 Ba and 4 Ge. Through its 6 I, Ge shares edges with 2 Ba, and corners with 8 Sr.", "The formation energy is relative to bcc Ba, fcc Sr (ferromagnetic in r²SCAN+rVV10, unlike the real metal; the moments lower that metal by about 8 meV per Sr atom), diamond Ge and solid I₂.", "No moments survive from a start with parallel spins.", "The band gap is direct, at the zone-boundary point k = (0.5, 0.5, 0). Here k is in the reciprocal axes of the conventional cell."], "on_the_method": {"known_error": "On compounds with a large volume per atom in our tests, it missed measured formation enthalpies by 0.06 eV per atom and volumes by 1.7% on average. Its competing phases and elements may have used any of our builds. Put on one zero, their energies agreed within 0.13 meV per atom in nine of ten, but about one magnetic run in fifty ended in another state."}}, "run_times": {"relaxation_and_ground_state": ["The learned potential PET-MAD, first guess at the structure, which DFT may not use (12 atoms): 17 s on 4 vCPUs (AMD EPYC).", "Our DFT code, r²SCAN+rVV10 single point (12 atoms, 3×3×3 k-mesh, spin-polarised): 18 s on 16 vCPUs (Intel Xeon).", "Our DFT code, r²SCAN+rVV10 single point (12 atoms, 12 k-points): 14 s on 4 vCPUs (Intel Xeon).", "Our DFT code, r²SCAN+rVV10 relaxation, 2 runs (12 atoms): 16 s (3×3×3 k-mesh, 6 steps) and 16 s (72 k-points, 2 steps) on 16 vCPUs (Intel Xeon).", "Our DFT code, r²SCAN+rVV10 single point with band energies, 2 runs (12 atoms, 24 k-points): 15 s (bands at 16 k-points) and 18 s (bands at 57 k-points) on 16 vCPUs (Intel Xeon).", "Our DFT code, r²SCAN+rVV10 single point with band energies (12 atoms, 24 k-points, bands at 9 k-points): 27 s on 4 vCPUs (Intel Xeon).", "Our DFT code, r²SCAN+rVV10+SOC single point with band energies, 2 runs (12 atoms, 12 k-points): 21 s (bands at 12 k-points) and 26 s (with a search for the band edges over many further k-points) on 16 vCPUs (Intel Xeon).", "Together these used 39 vCPU-minutes."]}}